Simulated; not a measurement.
{"material": "amorphous Si₂N₂O", "defect": "V in place of Si", "method": "These results are calculated by density functional theory, in the hybrid HSE06 unless a key names another functional. The film is modelled by 6 periodic cells, with no surface, which were chosen from 32 for a low energy, a wide gap and few dangling bonds. First the learned potential PET-MAD-S 1.6 quenched 1 from the melt at about 60 K/ps, with springs to keep hot anions from pairing; learned NEP potentials quenched 5 from the melt at about 4 K/ps and a chosen density, with springs against gas molecules, and the learned PET-MAD-S 1.6 annealed those. r²SCAN then aged each by keeping whichever of over 100 local disturbances lowered it, and r²SCAN+rVV10 relaxed it to zero stress. Plain r²SCAN then relaxed its atoms once more. Each site is a random Si atom of a cell. The film only relaxes about the defect, and isn't melted or annealed with it, so an impurity that was there during growth may be bonded otherwise. Our plane-wave PAW DFT code relaxed each charge at fixed volume and spin, first in r²SCAN (500 eV) from distorted starts and from the neighbouring charges' structures, and then in HSE06 (450 eV) from the best of those, at the k-point (¼, ¼, ¼), with Γ too for the band edges. Spin–orbit coupling and zero-point motion are left out. Charged cells have Kumagai and Oba's correction, and vertical levels that of Gake et al., both in our own code, with the film's dielectric constants from perturbation theory in r²SCAN, at Γ in one to three of its cells.", "known_error": "In our tests, mostly on vacancies, H and main-group guests in oxides and nitrides, a site's thermodynamic level in HSE06 moved by 0.05 eV in VASP at the same structures (root mean square), by 0.2 in a cell four times as large, and by 0.2 with 60% more starts, which moved a mean of six sites by 0.1. Most hardly moved, and a few by 1 eV or more. Those starts moved HSE06's vertical levels by 0.4 eV, and formation energies in both HSE06 and r²SCAN by 0.2, apart from two sites in Si₃N₄. Where we compared them, HSE06's gaps of such cells lay from about 1.5 eV under measured ones (SiO₂ and AlN) to about 1 over (Nb₂O₅), so whether a level near an edge is in a real film's gap isn't settled.", "check_against_measurements": "We found no measured level of an identified defect in an amorphous nitride. In HSE06, eleven vertical levels in amorphous oxides were 0.9 eV from measured absorption, photoemission and detrapping energies (root mean square), which misses our bar of 0.6, though an absorption also has the attraction that these leave out. The error in a change was 1.2 eV, against 2.1 for predicting none. HSE06's thermodynamic levels in two silicate glasses failed against redox potentials in melts: under 80% of pairs were in order, and changes were worse than predicting none. A melt compensates each charge and these cells don't, and the errors follow the defect's charge, by about 1 eV for each unit.", "definitions": "A level is the Fermi level at which two relaxed charges are equal in energy, whatever barrier lies between them. A vertical level keeps the atoms of its first charge, and has no attraction between electron and hole. Each method's edges are its own highest filled and lowest empty levels of the same cell with nothing added. They can be tail states, and they and the film's own traps can lie on the miscoordinated atoms that a fast quench leaves. U is the level at which a charge gains an electron less that at which it loses one. It is given only at sites where every carrier is on or beside the defect, and the spin on the V changes in both steps with no bond between anions made or broken, so its mean needn't be the difference of the mean levels. A carrier counts as spread if under about half of it lies in a sphere of 15 atoms' volume. So small a cell can't hold a shallow, hydrogen-like state. A state with no unpaired electron is spin-restricted. Each method has its own state of each charge, which is the lowest that it found, except that one with a spread carrier has to be 0.7 eV lower to count, and one with a carrier trapped elsewhere 0.5 eV. Charges that weren't tried can be lower, as the film itself can trap further carriers. A bond is any contact within 0.45 Å of the covalent radii's sum that no third atom bridges at over 80°. Formation energies have the Fermi level at the method's own valence edge, and exchange atoms with bcc V and Si. They leave out what the glass itself gained, where undoing the defect shows a gain. If the V held all the change, its formal valence would be the charge plus 4. An atom's spin or share is that in its Voronoi cell.", "charges_tried": ["+1", "0", "−1", "−2"], "site": "1 of 6", "place_angstrom": [8.66, 6.42, 8.5], "bonds_of_the_Si_that_was_there_in_r2scan": "O at 1.63, N at 1.68, N at 1.69, N at 1.76 Å", "the_host_cells_atoms_by_number_of_bonds_in_r2scan": {"N": {"3": 44}, "O": {"2": 22}, "Si": {"4": 44}}, "structure_before_relaxing_made_from_the_r2scan_host": {"lattice_angstrom": [[11.022, -0.137, 0.061], [-0.137, 10.921, 0.035], [0.061, 0.035, 10.791]], "positions_angstrom": {"N1": [3.45, 0.89, 3.95], "N2": [7.99, 3.3, 9.17], "N3": [1.53, 9.65, 4.34], "N4": [6.12, 5.06, 7.89], "N5": [3.49, 0.44, 9.02], "N6": [10.26, 2.83, 3.14], "N7": [5.55, 7.4, 6.23], "N8": [6.37, 1.04, 4.39], "N9": [5.03, 4.61, 10.49], "N10": [3.64, 9.05, 10.58], "N11": [4.93, 0.68, 6.58], "N12": [4.88, 2.7, 8.5], "N13": [4.54, 2.79, 2.05], "N14": [6.62, 2.12, 0.44], "N15": [1.38, 8.79, 1.58], "N16": [0.16, 9.2, 6.72], "N17": [6.08, 4.74, 2.17], "N18": [4.64, 6.94, 9.14], "N19": [0.5, 1.02, 10.42], "N20": [4.67, 9.4, 4.94], "N21": [1.73, 7.89, 9.53], "N22": [10.86, 1.03, 7.78], "N23": [0.22, 6.28, 5.93], "N24": [6.95, 2.76, 6.6], "N25": [2.53, 2.38, 7.16], "N26": [7.3, 9.43, 4.46], "N27": [10.36, 9.59, 9.31], "N28": [8.84, 5.11, 7.34], "N29": [10.56, 7.89, 3.03], "N30": [3.05, 0.75, 0.91], "N31": [2.53, 7.8, 6.18], "N32": [8.3, 6.75, 2.13], "N33": [10.37, 7.36, 0.24], "N34": [9.1, 0.98, 10.05], "N35": [9.21, 7.87, 5.26], "N36": [0.75, 1.43, 5.12], "N37": [8.6, 5.72, 10.04], "N38": [2.05, 6.96, 3.7], "N39": [0.64, 3.85, 7.04], "N40": [9.26, 0.19, 4.24], "N41": [9.79, 4.44, 0.94], "N42": [3.1, 6.57, 0.95], "N43": [4.09, 9.12, 7.78], "N44": [10.11, 7.2, 8.21], "O45": [8.88, 10.09, 6.84], "O46": [9.87, 9.85, 1.2], "O47": [10.54, 3.34, 9.5], "O48": [2.37, 10.61, 6.56], "O49": [6.84, 0.93, 8.58], "O50": [6.06, 7.17, 3.55], "O51": [3.49, 4.93, 3.18], "O52": [5.25, 3.57, 4.64], "O53": [3.29, 4.76, 8.22], "O54": [2.64, 5.07, 5.75], "O55": [0.96, 5.16, 2.22], "O56": [7.74, 3.3, 3.99], "O57": [2.48, 2.73, 9.91], "O58": [1.22, 2.88, 1.32], "O59": [0.76, 0.7, 2.84], "O60": [7.61, 0.08, 2.02], "O61": [5.17, 0.2, 2.26], "O62": [9.73, 3.52, 5.61], "O63": [5.55, 10.76, 10.72], "O64": [5.86, 6.99, 0.84], "O65": [9.43, 5.41, 3.97], "O66": [7.38, 7.38, 8.23], "Si67": [5.92, 6.76, 7.84], "Si68": [9.25, 3.81, 4.11], "Si69": [10.39, 4.69, 6.56], "Si70": [5.65, 3.52, 0.91], "Si71": [5.9, 1.73, 7.52], "Si72": [6.59, 2.67, 4.93], "Si73": [6.59, 6.4, 2.18], "Si74": [6.31, 0.56, 1.16], "Si75": [4.82, 4.06, 3.15], "Si76": [1.79, 0.45, 4.12], "Si77": [10.37, 7.54, 6.53], "Si78": [-0.01, 8.1, 9.4], "Si79": [3.89, 10.71, 10.58], "Si80": [7.62, 0.06, 3.66], "Si81": [3.29, 2.1, 8.67], "Si82": [8.79, 9.6, 5.28], "Si83": [3.92, 1.23, 2.32], "Si84": [9.26, 6.14, 0.75], "Si85": [4.81, 4.37, 8.78], "Si86": [4.87, 0.24, 4.88], "Si87": [9.22, 4.12, 10.12], "Si88": [6.03, 8.3, 4.73], "Si89": [10.08, 10.69, 10.61], "Si90": [1.87, 6.44, 5.35], "Si91": [4.15, 8.36, 6.25], "Si92": [1.65, 9.28, 5.99], "Si93": [9.28, 7.0, 3.66], "Si94": [0.86, 2.12, 6.69], "Si95": [7.5, 4.04, 7.65], "Si96": [10.61, 1.26, 3.86], "Si97": [2.34, 4.12, 7.06], "Si98": [3.67, 10.72, 7.55], "Si99": [4.69, 6.29, 10.82], "Si100": [10.53, 1.73, 9.34], "Si101": [10.69, 8.48, 1.47], "Si102": [2.33, 8.04, 0.41], "Si103": [7.6, 1.76, 9.76], "Si104": [0.05, 3.86, 1.82], "Si105": [10.28, 10.24, 7.7], "Si106": [1.23, 8.39, 3.25], "Si107": [1.76, 1.75, 0.3], "Si108": [2.42, 5.86, 2.42], "Si109": [3.47, 8.23, 9.07], "V110": [8.66, 6.42, 8.5]}}, "gap_in_hse06_ev": 5.14, "gap_in_r2scan_ev": 4.16, "levels": [{"charges": "+1/0", "above_valence_edge_in_hse06_ev": 1.34, "below_conduction_edge_in_hse06_ev": 3.79, "above_valence_edge_in_r2scan_ev": 1.09}, {"charges": "0/−1", "above_valence_edge_in_hse06_ev": 2.8, "below_conduction_edge_in_hse06_ev": 2.34, "above_valence_edge_in_r2scan_ev": 2.4}, {"charges": "−1/−2", "above_valence_edge_in_hse06_ev": 5.2, "below_conduction_edge_in_hse06_ev": -0.06, "above_valence_edge_in_r2scan_ev": 4.43, "notes_on_hse06": ["Here it lies above the conduction edge, so charge −2 is at best metastable."]}], "vertical_levels": [{"from_charge": "+1", "to_charge": "0", "above_valence_edge_in_hse06_ev": 2.24, "below_conduction_edge_in_hse06_ev": 2.89}, {"from_charge": "0", "to_charge": "+1", "above_valence_edge_in_hse06_ev": 0.49, "below_conduction_edge_in_hse06_ev": 4.65}, {"from_charge": "0", "to_charge": "−1", "above_valence_edge_in_hse06_ev": 3.71, "below_conduction_edge_in_hse06_ev": 1.42}, {"from_charge": "−1", "to_charge": "0", "above_valence_edge_in_hse06_ev": 1.89, "below_conduction_edge_in_hse06_ev": 3.24}, {"from_charge": "−2", "to_charge": "−1", "above_valence_edge_in_hse06_ev": 3.69, "below_conduction_edge_in_hse06_ev": 1.44}], "u_by_charge_in_hse06_ev": {"0": 1.45, "−1": 2.4}, "states_in_hse06": [{"charge": "+1", "unpaired_electrons": 0, "lowest_of_the_charges_tried_at_fermi_levels": "below 1.34 eV", "formation_energy_in_r2scan_ev": 0.69, "correction_included_in_hse06_ev": 0.33, "bonds_of_the_added_V": "N at 1.72, N at 1.75, O at 1.75, N at 1.81 Å", "unpaired_electrons_tried_in_either_method": [0], "starts": {"HSE06": 1, "r²SCAN": 6}, "largest_force_ev_per_angstrom": 0.011, "relaxed_positions_of_atoms_that_moved_over_0.15_angstrom": {"O66": [7.25, 7.56, 8.23]}}, {"charge": "0", "unpaired_electrons": 1, "carriers": "on or beside the defect", "lowest_of_the_charges_tried_at_fermi_levels": "above 1.34 eV and below 2.80 eV", "formation_energy_in_r2scan_ev": 1.78, "bonds_of_the_added_V": "O at 1.77, N at 1.80, N at 1.83, N at 1.90 Å", "atoms_with_most_spin": [{"atom": "V110", "spin": 0.94}], "unpaired_electrons_tried_in_either_method": [1], "starts": {"HSE06": 1, "r²SCAN": 7}, "largest_force_ev_per_angstrom": 0.013, "relaxed_positions_of_atoms_that_moved_over_0.15_angstrom": {"O66": [7.15, 7.66, 8.3], "V110": [8.47, 6.49, 8.5]}}, {"charge": "−1", "unpaired_electrons": 2, "carriers": "on or beside the defect", "lowest_of_the_charges_tried_at_fermi_levels": "above 2.80 eV", "formation_energy_in_r2scan_ev": 4.18, "correction_included_in_hse06_ev": 0.2, "bonds_of_the_added_V": "O at 1.83, N at 1.90, N at 1.90, N at 2.01 Å", "atoms_with_most_spin": [{"atom": "V110", "spin": 1.79}], "unpaired_electrons_tried_in_either_method": [0, 2], "starts": {"HSE06": 1, "r²SCAN": 15}, "largest_force_ev_per_angstrom": 0.006, "relaxed_positions_of_atoms_that_moved_over_0.15_angstrom": {"N37": [8.46, 5.67, 10.22], "O66": [7.08, 7.74, 8.25], "V110": [8.43, 6.54, 8.53]}}, {"charge": "−2", "unpaired_electrons": 3, "carriers": "on or beside the defect", "formation_energy_in_r2scan_ev": 8.61, "correction_included_in_hse06_ev": 0.91, "bonds_of_the_added_V": "O at 1.89, N at 1.96, N at 1.99, N at 2.06 Å", "atoms_with_most_spin": [{"atom": "V110", "spin": 2.17}, {"atom": "Si77", "spin": 0.27, "from_the_added_atom_angstrom": 2.5, "bonds": "N at 1.75, N at 1.78, N at 1.81, N at 1.86 Å"}, {"atom": "N44", "spin": 0.13, "from_the_added_atom_angstrom": 2.0, "bonds": "Si at 1.65, Si at 1.75, V at 1.96 Å"}], "other_minima": [{"uncorrected_energy_over_this_in_hse06_ev": -0.26, "unpaired_electrons": 1, "carriers": "some trapped elsewhere in the film"}, {"uncorrected_energy_over_this_in_hse06_ev": 0.17, "unpaired_electrons": 1}], "unpaired_electrons_tried_in_either_method": [1, 3], "starts": {"HSE06": 3, "r²SCAN": 17}, "largest_force_ev_per_angstrom": 0.012, "relaxed_positions_of_atoms_that_moved_over_0.15_angstrom": {"N21": [1.81, 7.99, 9.63], "N23": [0.16, 6.23, 5.8], "N44": [10.58, 6.9, 8.25], "O66": [7.09, 7.77, 8.26], "Si77": [10.27, 7.42, 6.62], "V110": [8.64, 6.71, 8.43]}}]}